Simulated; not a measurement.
{"formula": "BiGaHfO5", "space_group": "C2/c", "property": "band gap under pressure", "method": {"name": "r²SCAN, from cells of slightly less and more volume with the shape and atoms relaxed, at 0 K", "program": "dft", "known_error": "In our tests of r²SCAN on nine mostly stiff crystals without moments, the gap's dE/d ln V was on average 1.0 eV from the measured one and its dE/dP 7 meV per GPa, though a soft crystal's error per GPa can be many times that."}, "notes": ["The slopes leave out spin–orbit coupling, which can change them.", "The remaining notes are on the crystal's structure and ground state.", "With spin–orbit coupling a gap in r²SCAN is usually too narrow, so it needn't be nearer the real one than the gap without."], "caution": "Some of these results are doubtful; see the notes after them.", "structure": {"cell": {"a": 6.813, "b": 9.294, "c": 7.462, "beta": 113.07}, "sites": [["Bi", "4e", 0, 0.3276, 0.25], ["Ga", "4e", 0, 0.678, 0.25], ["Hf", "4a", 0, 0, 0], ["O", "4e", 0, 0.0882, 0.25], ["O", "8f", 0.1156, 0.2067, 0.6142], ["O", "8f", 0.1847, 0.4446, 0.9284]], "relaxed_in": "r²SCAN", "starting_structure": "a calculated one from the Alexandria database"}, "values": {"gap_slope_with_pressure_meV_per_GPa": null, "gap_slope_with_log_volume_eV": null, "least_direct_gap_slope_with_log_volume_eV": null, "hydrostatic_bulk_modulus_GPa": 109}, "ground_state": {"method": "r²SCAN", "program": "dft", "energy_above_hull_meV_per_atom": 80, "band_gap_eV": 2.39, "band_gap_with_spin_orbit_eV": 2.03, "magnetic_order": "none"}, "notes_on_the_results": {"notes": ["With 2% less and more volume (steps of 0.02 in ln V), and the shape and atoms relaxed, the pressure changes by +2.26 and −2.10 GPa, which is a bulk modulus of 109 GPa. Each 1% of volume changes a by 0.57%, b by 0.14% and c by 0.49%, and the angles too.", "The r²SCAN gap changes by +62 meV when squeezed and by −47 meV when stretched. Those make no single slope. The squeezed side alone gives a dE/d ln V of −3.08 eV and the stretched side −2.33, and neither counts as a result.", "The least direct gap changes by +72 meV when squeezed and by −54 meV when stretched. Those make no single slope. The squeezed side alone gives a dE/d ln V of −3.58 eV and the stretched side −2.68, and neither counts as a result.", "A small strain leads to a lower energy, so the structure may be unstable, and these results are for it with its symmetry kept.", "The remaining notes are on the crystal's structure and ground state.", "Without spin–orbit coupling, a wide gap in r²SCAN of an oxide of Bi is typically within about 10% of the measured edge of absorption."]}, "run_times": {"this_property": ["r²SCAN relaxation in a fixed cell, 7 runs (16 atoms, 175 k-points): from 12 s (1 step) to 29 s (6 steps) on 16 vCPUs (AMD EPYC), summing to 2.4 min.", "r²SCAN single point with band energies, 3 runs (16 atoms, 45 k-points, bands at 61 k-points): 8 to 9 s each on 16 vCPUs (AMD EPYC), summing to 25 s.", "Together these used 45 vCPU-minutes."]}}